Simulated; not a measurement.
{"formula": "Ta5Ge3", "space_group": "I4/mcm", "property": "relaxed structure and ground state", "method": {"name": "RPBE", "program": "dft", "in_general": "The crystal is relaxed with density functional theory in a plane-wave PAW code, using RPBE, a GGA functional, with spin. DFT starts from a learned potential's guess (PET-MAD or PET-OMat) where that lies near the starting structure, and from the starting structure too where the guess goes far. A few collinear magnetic orders are tried wherever a moment survives, and the relaxation keeps the starting symmetry unless such an order lowers it. All this is at 0 K, for perfectly ordered crystals, without zero-point energy, spin–orbit coupling, a Hubbard U or long-range dispersion forces."}, "values": {"volume_Å3_per_atom": 17.08, "density_g_per_cm3": 13.65, "formation_energy_eV_per_atom": -0.337, "band_gap_eV": 0.0, "magnetic_order": "none"}, "structure": {"cell": {"a": 6.7, "c": 12.174}, "sites": [["Ta", "4c", 0, 0, 0], ["Ta", "16l", 0.1602, 0.6602, 0.1545], ["Ge", "4a", 0, 0, 0.25], ["Ge", "8h", 0.3632, 0.8632, 0]], "relaxed_in": "RPBE", "starting_structure": "a calculated one from the Materials Project", "before_relaxation": {"space_group": "I4/mcm", "cell": {"a": 6.635, "c": 12.017}, "sites": [["Ta", "4c", 0, 0, 0], ["Ta", "16l", 0.1608, 0.6608, 0.1538], ["Ge", "4a", 0, 0, 0.25], ["Ge", "8h", 0.3641, 0.8641, 0]]}}, "notes_on_the_results": {"notes": ["Relaxed Ta₅Ge₃: space group I4/mcm, 16 atoms in the primitive cell, 17.08 Å³ per atom, 13.65 g/cm³", "Neighbours: Ta1 has 6 Ge (4 at 2.60 and 2 at 3.04 Å) and 8 Ta at 3.14 Å. Ta2 has 5 Ge (1 at 2.69, 2 at 2.74 and 2 at 2.77 Å) and 10 Ta (6 at 2.88 to 3.17 and 4 at 3.56 Å). Ge1 has 10 Ta (8 at 2.77 and 2 at 3.04 Å). Ge2 has 1 Ge at 2.59 Å and 8 Ta (2 at 2.60, 2 at 2.69 and 4 at 2.74 Å).", "Formation energy: −0.337 eV per atom, from bcc Ta (space group Im-3m) and Ge (space group Fd-3m).", "Magnetism: no moments. No lower state came from starting with parallel spins.", "Band gap (RPBE): none, so it is a metal. The density of states at the Fermi level, averaged over about 0.1 eV, is 0.43 per eV per atom."]}, "run_times": {"this_calculation": ["RPBE single point, 5 runs (16 atoms): from 11 s (147 k-points, spin-polarised, light settings) to 31 s (392 k-points) on 4 vCPUs (AMD EPYC), summing to 98 s.", "RPBE relaxation (16 atoms, 144 k-points, 6 steps): 36 s on 4 vCPUs (AMD EPYC).", "RPBE single point with band energies (16 atoms, 200 k-points, bands at 90 k-points): 11 s on 16 vCPUs (AMD EPYC).", "Together these used 12 vCPU-minutes."]}}